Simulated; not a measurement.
{"material": "amorphous Ta₆₇Bi₂₁Al₆W₆ oxide", "family": "optical oxide films and glasses", "design": {"base": "Ta", "second": "Al", "second_percent": 6, "third": "W", "third_percent": 6, "fourth": "Bi", "fourth_percent": 21}, "nominal_atomic_percent": {"Al": 1.84, "Bi": 6.44, "O": 69.33, "Ta": 20.55, "W": 1.84}, "method": "The learned potential PET-MAD-S 1.6 cooled 6 melts of about 98 atoms (starting temperature 3900 to 4300 K) at 87 to 94 K/ps, with its pressure corrected to DFT's, to 45% of their starting temperature, and then to 300 K in a few ps. r²SCAN+rVV10 then relaxed each glass's atoms and volume at 0 K. Springs kept the hot anions from pairing. So fast a quench leaves more disorder than a real glass has, and the composition may really crystallise or unmix. VASP then calculated the cells in r²SCAN+rVV10 at one k-point, without spin. A cell counts as relaxed if no force is over 0.15 eV/Å. A learned potential proposes how the ions follow a strain or a field, and directions in which it slides are pinned. That can leave one cell's modulus a fifth too high. The moduli are Voigt's averages, an upper bound. Neighbours are counted within 1.32 times the cation's usual distance to its three nearest anions, and their means are over the cations. The mean bond length averages each kind of bond's median. The formation energy is from the elements' crystals and molecules, whose runs had their own cutoff and k-meshes, with no correction. The electrons' responses are plain r²SCAN's. ε∞ and the Born charges are from our DFT code, by perturbation theory on a 3×3×3 mesh, and the ions' part of κ from its r²SCAN+rVV10 forces at one k-point. For the charges and the ions' part, our DFT code first relaxed each cell's atoms and volume again, in r²SCAN+rVV10. ε∞, the other values and any relaxed structure shown are of the cells as VASP had relaxed them. The spectrum is VASP's, of independent electrons on a 2×2×2 mesh, with the empty bands raised by HSE06's shift. Tauc's line is fitted where α is 30,000 to 200,000 per cm, and no gap is given where it ends well below the cells' lowest transitions. The index is at 633 nm, from our DFT code's ε∞, with that spectrum's dispersion.", "check_against_measurements": {"summary": "Against measurements on dense films and bulk glasses of oxides and oxynitrides, this method's mean error, and its root-mean-square error in a change, were: density 1% low and 5% (45 cases); Young's modulus 18% low and 21% (29 cases); index 1% high and 3% (34 cases); dielectric constant κ 3% low and 37% (76 cases); Tauc gap 13% low and 23% (31 cases, and 1 with no value). Over amorphous materials of all sorts, they were 1% high and 2% for 50 bond lengths, and 1% high and 13% for 53 coordination numbers. No formation energy or thermal conductivity was compared. Those cases had ε∞, the Born charges and the forces from VASP, so the index and κ with our DFT code's haven't been compared with measurements.", "properties": {"density": {"bar": "met", "least_change_taken_as_resolved": "12%"}, "Young's modulus": {"bar": "missed, with an error in a change of 21% (23% among films), against a bar of 11% and 64% for predicting no change", "least_change_taken_as_resolved": "26%"}, "refractive index": {"bar": "missed, with an error in a change of 4.1% among films, against a bar of 3.5% and 19% for predicting no change", "least_change_taken_as_resolved": "7%"}, "dielectric constant κ": {"bar": "missed, with an error in a change of 37% (45% among films), against a bar of 15% and 90% for predicting no change", "least_change_taken_as_resolved": "57%"}, "Tauc gap": {"bar": "missed, with an error in a change of 23%, against a bar of 9% and 39% for predicting no change", "least_change_taken_as_resolved": "26%"}, "mean bond length": {"bar": "missed, with an error in a change of 2.7% among films, against a bar of 2% and 22% for predicting no change", "least_change_taken_as_resolved": "4%"}, "mean coordination number": {"bar": "missed, with an error in a change of 13% (15% among films), against a bar of 10% and 69% for predicting no change", "least_change_taken_as_resolved": "17%"}}}, "density_g_per_cm3": {"mean": 7.614, "standard_error": 0.152, "cells": 6}, "youngs_modulus_gpa": {"mean": 76.024, "standard_error": 5.994, "cells": 5}, "refractive_index": {"mean": 2.124, "standard_error": 0.022, "cells": 4}, "static_dielectric_constant": {"mean": 20.383, "standard_error": 1.489, "cells": 4}, "tauc_gap_ev": {"mean": 4.287, "standard_error": 0.08, "cells": 4}, "mean_coordination": {"mean": 5.718, "standard_error": 0.092, "cells": 6}, "mean_bond_length_angstrom": {"mean": 2.038, "standard_error": 0.01, "cells": 6}, "formation_energy_ev_per_atom": {"mean": -2.709, "standard_error": 0.006, "cells": 6}, "reuss_lower_bound_on_youngs_modulus_gpa": 66.378, "neighbours": {"Al": {"O": {"number": 4.636, "median_distance_angstrom": 1.778}}, "Bi": {"O": {"number": 5.763, "median_distance_angstrom": 2.325}}, "O": {"Al": {"number": 0.125, "median_distance_angstrom": 1.778}, "Bi": {"number": 0.535, "median_distance_angstrom": 2.325}, "Ta": {"number": 1.729, "median_distance_angstrom": 1.982}, "W": {"number": 0.142, "median_distance_angstrom": 1.86}}, "Ta": {"O": {"number": 5.843, "median_distance_angstrom": 1.982}}, "W": {"O": {"number": 5.273, "median_distance_angstrom": 1.86}}}, "spectrum": {"note": "Near and below the gap it includes the defect states that so fast a quench leaves.", "photon_energy_ev": [3.3, 3.8, 4.3, 4.8, 5.3, 5.8, 6.3, 6.8, 7.3], "epsilon_2": [0.0, 0.0, 0.103, 0.565, 1.984, 3.98, 5.293, 5.827, 5.685]}, "notes_on_the_results": {"remarks": ["Cell 3 gave no elastic constants. They came out unstable, which this method's noise can cause.", "HSE06's highest filled and lowest empty levels at Γ, which may be a defect's, lie 4.01, 4.50, 4.26, 4.36 eV apart in the cells. It puts the six levels on each side of the gap 0.95 eV further apart, on average, than r²SCAN does.", "Tauc's line is fitted to the cells' mean r²SCAN spectrum of independent electrons, raised by that much, where α is 30,000 to 200,000 cm⁻¹. α first reaches 10,000 cm⁻¹ at 4.35 eV and 100,000 cm⁻¹ at 5.05 eV.", "The cells' own indices are 2.118, 2.065, 2.152, 2.162, and those cells' mean density is 7.460 g/cm³."]}, "run_times": ["r²SCAN response to a field in our DFT code, 8 runs (98 to 100 atoms): 42 to 51 s each on one H100.", "r²SCAN+rVV10 relaxation in our DFT code, 4 runs (98 to 100 atoms): 71 to 258 s each on 8 vCPUs (AMD EPYC, Intel Xeon).", "r²SCAN+rVV10 force constants in our DFT code, along moves proposed by the learned potential PET-MAD-S 1.6, 4 runs (98 to 100 atoms): 147 to 359 s each on 8 vCPUs (AMD EPYC, Intel Xeon)."]}